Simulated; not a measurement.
{"formula": "La5Ge6", "space_group": "Cmmm", "property": "barrier to an atom's migration", "of": {"atom": "Ge", "mechanism": "interstitial", "path": "the easiest that leads in all three directions"}, "method": {"name": "r²SCAN in a supercell, on paths from nudged elastic bands in the learned potential PET-OMat", "program": "The DFT code, with UPET 0.3.1 and ASE 3.30 for the paths", "known_error": ""}, "notes": ["The barrier is the least energy, above the lowest form of one isolated interstitial, at which the hops that were found join into one network in three directions. The energy to make the interstitial, its binding to other defects, and zero-point motion are left out.", "The supercell has 99 atoms and repeats every 12.4 Å, with the crystal's lattice held. The interstitial is neutral, since the crystal is a metal.", "The potential's own figures, the hops' lengths and the size corrections come from structures that the learned potential PET-OMat relaxed and DFT didn't. The potential was trained on PBE.", "Each energy has its own size correction, for the strain between the defect and its periodic copies, which the potential finds in a cell of 297 atoms.", "PET-OMat takes no spins as input, and learned mostly from parallel ones.", "An element's sites are numbered in the order in which the structure lists them.", "The search follows a limited number of forms and hops, and can miss a lower path.", "Fixed settings of the search for hops, unless a run says otherwise: BFGS relaxes the defect's forms to 0.015 eV/Å or for 150 steps, whichever comes first. Each hop is first relaxed halfway along, in up to 5 of the roomiest ways past the atoms in between. Only hops that may bear on a barrier, and a few more, get a band, by one of those ways. Another way gets one only if its middle lies below that band's top, so a lower way can be missed. A band starts with 5 to 9 images between its ends, and has springs of 1 eV/Å² and the improved tangent. FIRE moves it to 0.3 eV/Å or for 25 steps, and then, with its top image climbing and looser limits for the others, to 0.04 eV/Å or for 80 steps. A band that passes a resting place is split there. A top image that hasn't settled is then moved on its own, by BFGS. A hop is given up if its ends relax to other places, if over 0.12 eV/Å is left on its top image, or if an atom jumps over 2.2 Å between images. In a larger cell BFGS relaxes each form and saddle to 0.01 eV/Å or for 110 steps, with a saddle kept from moving along its unstable mode, or along its band if none is found. It counts as lost there if its fastest atom's distance to one of its 4 nearest neighbours changes by over 0.3 Å. Any band still running 120 minutes into the search is stopped, and so is any relaxation at 180 minutes.", "Fixed settings of the denser bands in PET-OMat: up to 12 hops that still have no saddle, and may decide the easiest path or the barrier that was asked for, get such bands from two starts, and keep the lower. Those have 7 to 35 images between their ends, whatever number the run has set, and springs of 5 eV/Å². FIRE moves them whole for up to 250 steps, and only then do their top images climb, by BFGS. They are given up 220 minutes into the search, and in this potential the search's other two limits on time are 180 minutes longer than usual.", "Fixed settings of DFT's correction of a hop: it takes up to 10 quasi-Newton steps, which start from the potential's force constants and move no atom over 0.2 Å. They end once the next is predicted to change the energy by under 0.02 eV, or 0.06 after the last that is allowed, and that change is added. A saddle whose first forces reach 0.15 eV/Å (rms) is also tested by a step off it, if any step is left."], "caution": "Some of these results are doubtful; see the notes after them.", "values": {"barrier_in_all_three_directions_eV": 1.89, "hops_calculated_in_DFT": [{"between": "form A and form G", "atoms_move_by_Å": [2.61, 2.1, 1.13], "saddle_above_the_lowest_form_eV": 1.89}], "neighbours_of_the_atom_that_moves_farthest": {"at_the_limiting_saddle": "2 Ge at 2.41 to 2.45 Å and 3 La at 2.73 to 3.11 Å", "nearest_other_atom_there": "La at 3.36 Å", "nearest_Ge_when_it_is_on_its_lattice_site": "3 at 2.49 to 2.61 Å"}, "size_correction_in_the_barrier_eV": 0.03, "by_the_learned_potential_alone": {"barrier_in_all_three_directions_eV": 1.71, "energies_along_the_limiting_hop_without_size_correction_eV": [0.0, 0.23, 0.74, 1.4, 1.68, 1.4, 1.12], "limiting_hop_bows_by_Å": 0.3}}, "structure": {"cell": {"a": 4.139, "b": 30.222, "c": 4.603}, "sites": [["La", "2a", 0, 0, 0], ["La", "4i", 0, 0.3874, 0], ["La", "4j", 0, 0.1974, 0.5], ["Ge", "4i", 0, 0.2784, 0], ["Ge", "4j", 0, 0.0938, 0.5], ["Ge", "4j", 0, 0.4587, 0.5]], "relaxed_in": "r²SCAN", "starting_structure": "a calculated one from the Alexandria database"}, "ground_state": {"method": "r²SCAN", "program": "dft", "energy_above_hull_meV_per_atom": 33, "magnetic_order": "ferromagnetic", "kind_of_order_is_decided_in_this_method": false}, "notes_on_the_results": {"notes": ["As the potential relaxes it, without DFT, the interstitial can rest in several forms. Form A is a pair of Ge atoms 2.32 Å apart, in place of one on a site of Ge2. Form B, which is 0.45 eV higher, is a pair of Ge atoms 2.33 Å apart, in place of one on a site of Ge1. Form C, which is 0.61 eV higher, is at (0.50, 0.33, 0.00), with 2 Ge at 2.60 Å and 4 La at 2.80 Å. Form D, which is 0.73 eV higher, is at (0.50, 0.15, 0.50), with 2 Ge at 2.58 Å and 4 La at 2.79 Å. Form E, which is 0.82 eV higher, is a pair of Ge atoms 2.39 Å apart, in place of one on a site of Ge1. Form G, which is 1.14 eV higher, is at (0.50, 0.00, 0.00), with 4 La at 2.75 to 3.20 Å and 4 Ge at 2.78 Å. Form F is 0.84 eV higher.", "The path also needs 6 other kinds of hop, with lower saddles, which this calculation left to the potential.", "The supercell's net moment is 4.1 μB with the interstitial at rest, and 0.3 at the saddle. Each was started from one pattern of spins, and other states of the spins or orbitals, which weren't searched, could shift the barrier.", "On the potential's interstitial and saddle, r²SCAN found forces of 0.09 eV/Å (rms). Relaxing them in r²SCAN moved atoms by up to 0.11 Å. That took 1 step for the interstitial and 1 step for the saddle.", "Of 40 candidate hops, the potential has a finished band for 23. The search dropped 16 of the 40 beforehand, for lying over about 5 eV halfway or for sliding to another resting place. With no correction for the cell's size, it has the limiting hop's top at 1.68 eV. The lowest hops that this calculation left to the potential are one from form A to form A, in which 4 atoms move together, by 2.11, 2.10, 1.13 and 1.13 Å, with its top at 0.14 eV; one from form B to form C, in which 2 atoms move together, by 2.01 and 0.93 Å, at 0.81 eV; one from form B to form E, in which 3 atoms move together, by 1.40, 1.31 and 0.80 Å, at 0.82 eV. Those with no finished band include one from form E to form E, in which 3 atoms move, by 2.63, 0.80 and 0.80 Å, whose roughly relaxed middle lies at 0.53 eV (though its saddle is probably over 0.80).", "The easiest path, which crosses the crystal along a, takes 0.21 eV, by a calculation that rests partly on structures which only the potential relaxed.", "In the supercell the potential has 0.14 eV for the saddle that limits its own easiest path, and on the same structures, with no atom moved, a second potential, MACE-MPA-0, has 0.19 eV.", "The remaining notes are on the crystal's structure and ground state.", "The magnetic order is undecided, since the lowest states are too close to rank with confidence. DFT often gives a metal weak moments that the real one lacks, so this one's may not be real."]}, "run_times": {"this_property": ["The learned potential PET-OMat, relaxations and nudged elastic bands for an interstitial's hops, then single points of the smaller cell in MACE-MPA-0 (100 atoms, at least 23 paths, minima and saddles relaxed again with 298 atoms): 82 min on 16 vCPUs (AMD EPYC).", "The learned potential PET-OMat, finite-difference Hessian to precondition DFT's steps, 2 runs (100 atoms): 61 to 91 s each on 4 vCPUs.", "r²SCAN single point, 2 runs (100 atoms, 24 k-points, spin-polarised): 15 min each on 16 vCPUs (AMD EPYC).", "r²SCAN single point, 2 runs (100 atoms, 24 k-points, spin-polarised): 17 to 56 min each on 32 vCPUs (AMD EPYC).", "Together these used 69 vCPU-hours."]}}